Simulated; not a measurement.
{"formula": "MnGeN2", "space_group": "Pna2_1", "property": "magnetic ground state among collinear orders", "method": {"name": "r²SCAN", "program": "dft", "known_error": "On insulators without a U in our tests, it told rightly whether a magnet has a net moment or is an antiferromagnet in 124 of 135, missed measured ordered moments by 0.4 μB on average, and gave an order to 9 of 22 that really have none. Its competing phases and elements may have used one too. Put on one zero, their energies agreed within 0.13 meV per atom in nine of ten, but about one magnetic run in fifty ended in another state."}, "notes": ["The moments are spins alone, and a site's is that within a sphere whose radius is about 0.4 of its atom's shortest bond.", "A real form can lie above another if it is made at high pressure or temperature. DFT can also misrank two forms, as r²SCAN puts rutile above anatase, and hcp Co above bcc."], "caution": "Some of these results are doubtful; see the notes after them.", "structure": {"cell": {"a": 5.451, "b": 6.61, "c": 5.256}, "sites": [["Mn", "4a", 0.0781, 0.125, 0], ["Ge", "4a", 0.0722, 0.625, 0.0008], ["N", "4a", 0.0625, 0.6048, 0.355], ["N", "4a", 0.1018, 0.1459, 0.3978]], "relaxed_in": "r²SCAN", "starting_structure": "a calculated one from the Materials Project"}, "values": {"magnetic_order": "antiferromagnetic", "kind_of_order_is_decided_in_this_method": true, "net_moment_μB_per_formula_unit": 0.0, "site_moments_μB": {"Mn": [3.86, -3.86]}, "list_of_orders": [{"order": "the ground state's order (spins opposed in all of the Mn–Mn pairs at 3.23 Å, none at 5.26 Å and none at 5.51 Å)", "energy_meV_per_magnetic_atom": -209}, {"order": "spins opposed in 3/4 of the Mn–Mn pairs at 3.23 Å, all at 5.26 Å and none at 5.51 Å", "energy_meV_per_magnetic_atom": -175}, {"order": "spins opposed in 3/4 of the Mn–Mn pairs at 3.23 Å, none at 5.26 Å and all at 5.51 Å", "energy_meV_per_magnetic_atom": -152}, {"order": "spins opposed in half of the Mn–Mn pairs at 3.23 Å, none at 5.26 Å and none at 5.51 Å", "energy_meV_per_magnetic_atom": -132}, {"order": "parallel spins", "energy_meV_per_magnetic_atom": 0}]}, "ground_state": {"method": "r²SCAN", "program": "dft", "energy_above_hull_meV_per_atom": 7}, "notes_on_the_results": {"notes": ["By their coarse meshes of k-points, the list's energies can be several meV off.", "The crystal lies 7 meV per atom above another structure of this formula, one from our own calculations in space group I-42d.", "Spins are opposed in all of the Mn–Mn pairs at 3.19 Å and in all at 3.22 Å. The spins form alternating (010) layers, 1.7 Å apart.", "This is the lowest state found from 13 collinear starts. The list's distances and energies, per Mn, are from rougher runs with fewer k-points, on the structure relaxed from parallel spins. With the two compared states relaxed and with the full k-points, this state lies 224 meV per Mn below parallel spins. The list leaves out further states, from −122 up.", "Without a U, the gap in r²SCAN of a compound with moments on an open d shell can be several times too narrow."]}}